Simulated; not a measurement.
{"formula": "La5In2Sn", "space_group": "I4/mcm", "property": "a calculation that gave no result", "of": {"calculation": "magnetocrystalline anisotropy", "settings": {"functional": "r2SCAN", "self-consistent": false}}, "method": {"name": "magnetocrystalline anisotropy, for the crystal as relaxed in r²SCAN", "program": "dft"}, "notes": ["The remaining notes are on the crystal's structure and ground state.", "r²SCAN can give a metal moments that are too large, or that the real one lacks, and can choose the wrong order."], "caution": "The crystal's structure or ground state is in some doubt; see the notes after the results.", "structure": {"cell": {"a": 8.849, "c": 13.557}, "sites": [["La", "4c", 0, 0, 0], ["La", "16l", 0.1695, 0.6695, 0.1537], ["In", "8h", 0.3736, 0.8736, 0], ["Sn", "4a", 0, 0, 0.25]], "relaxed_in": "r²SCAN", "starting_structure": "a calculated one from the Alexandria database"}, "ground_state": {"method": "r²SCAN", "program": "dft", "energy_above_hull_meV_per_atom": 7, "magnetic_order": "ferromagnetic", "kind_of_order_is_decided_in_this_method": false}, "notes_on_the_results": {"notes": ["The anisotropy is not settled, since the spins' response to spin–orbit coupling could not be solved.", "The remaining notes are on the crystal's structure and ground state.", "The magnetic order is undecided, since the runs disagree on how the lowest states rank."]}, "run_times": {"this_calculation": ["r²SCAN single point with force-theorem magnetic anisotropy, stopped by an error (16 atoms, 75 k-points, spin-polarised): 3.4 min on 16 vCPUs (AMD EPYC)."]}}